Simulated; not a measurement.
{"formula": "Ba2CuCl6", "space_group": "P2_1/c", "property": "electric field gradients and quadrupole couplings", "method": {"name": "r²SCAN+U+rVV10 (U = 3 eV on Cu)", "program": "dft", "known_error": "In our tests on 74 crystals, none a known magnet or with a U, 83 quadrupole couplings lay typically 10% from the measured ones, but small ones can be far off, and in four salts with nearly degenerate d orbitals Fe's Mössbauer splittings were mostly 1.6 to 3 times too large."}, "notes": ["The gradients are for atoms at rest. Vzz is the tensor's principal value of largest size. A coupling is the size of eQVzz/h, for the isotope's tabulated quadrupole moment Q (Stone, IAEA, INDC(NDS)-0833, 2021). A site's number counts its element's sites in the structure's order.", "The gradients are those of the magnetic state, whose order, uneven filling of the orbitals or slight distortion can give a site a gradient or an asymmetry that the structure's symmetry forbids. Where it makes a site's atoms differ, the largest is given. An NQR line leaves out the hyperfine field of that order, which would split it.", "The remaining notes are on the crystal's structure and ground state.", "In our tests on five chlorides and bromides, the gap in r²SCAN with a U was up to 1.5 eV too narrow.", "r²SCAN+U+rVV10 can choose the wrong magnetic order, or give one to a crystal that really has none."], "caution": "The crystal's structure or ground state is in some doubt; see the notes after the results.", "values": {"sites": {"Ba": {"Vzz_1e21_V_per_m2": 4.39, "asymmetry": 0.52, "isotope": "137Ba", "quadrupole_coupling_size_MHz": 25.0, "highest_NQR_line_MHz": 13.1}, "Cu": {"Vzz_1e21_V_per_m2": -15.4, "asymmetry": 0.12, "Vzz_axis": "at 89° to its shortest bond (to Cl)", "isotope": "63Cu", "quadrupole_coupling_size_MHz": 82.1, "highest_NQR_line_MHz": 41.1}, "Cl1": {"Vzz_1e21_V_per_m2": 10.4, "asymmetry": 0.11, "isotope": "35Cl", "quadrupole_coupling_size_MHz": 20.6, "highest_NQR_line_MHz": 10.3}, "Cl2": {"Vzz_1e21_V_per_m2": -3.9, "asymmetry": 0.32, "isotope": "35Cl", "quadrupole_coupling_size_MHz": 7.71, "highest_NQR_line_MHz": 3.92}, "Cl3": {"Vzz_1e21_V_per_m2": 9.46, "asymmetry": 0.14, "isotope": "35Cl", "quadrupole_coupling_size_MHz": 18.7, "highest_NQR_line_MHz": 9.38}}}, "structure": {"cell": {"a": 6.364, "b": 8.148, "c": 11.246, "beta": 123.09}, "sites": [["Ba", "4e", 0.2911, 0.1112, 0.7365], ["Cu", "2a", 0, 0, 0], ["Cl", "4e", 0.1597, 0.0128, 0.2383], ["Cl", "4e", 0.2227, 0.6881, 0.0484], ["Cl", "4e", 0.3469, 0.1483, 0.0371]], "relaxed_in": "r²SCAN+U+rVV10 (U = 3 eV on Cu)", "starting_structure": "a calculated one from the Alexandria database"}, "ground_state": {"method": "r²SCAN+U+rVV10", "program": "dft", "energy_above_hull_meV_per_atom": 10, "magnetic_order": "ferromagnetic", "kind_of_order_is_decided_in_this_method": false}, "notes_on_the_results": {"notes": ["Among the atoms of Cu, Vzz lies along 2 different directions.", "By Löwdin's projections, Cu's d orbitals hold 9.42 electrons, and dxy + dx²−y² − (dxz + dyz)/2 − dz² is −0.54, with z along the axis of Vzz. These counts move charge from anions to cations, so they compare only between sites with like neighbours, and to about 0.03 electron. A positive imbalance makes Vzz more positive, but uneven p orbitals, which aren't counted, often outweigh it.", "The remaining notes are on the crystal's structure and ground state.", "The magnetic order is undecided, since the lowest states are too close to rank with confidence.", "The electrons with a U may settle in several states, and this is the lowest that a search found in this cell."]}, "run_times": {"this_property": ["r²SCAN+U+rVV10 single point with electric field gradients (18 atoms, 72 k-points, spin-polarised): 63 s on 16 vCPUs (Intel Xeon).", "r²SCAN+U+rVV10 single point (18 atoms, 72 k-points, spin-polarised): 61 s on 16 vCPUs (Intel Xeon).", "Together these used 33 vCPU-minutes."]}}